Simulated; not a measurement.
{"formula": "Ba2InIrO6", "space_group": "C2/m", "property": "surface energy and band edges", "of": {"face": "(0 0 1)", "terminations": ["BaO, with 2 O at 0.55 Å beneath it as cut", "In, with O at 1.49 Å beneath it as cut"]}, "method": {"name": "r²SCAN on a slab, with HSE06 for the band edges that are marked so", "program": "dft", "known_error": "We haven't tested such a face's values against measurement."}, "notes": ["The slab was started in the crystal's magnetic order, and no other was tried at the face.", "The surface stress is rough: in our test on one face of a metal, it went from 0.8 to 1.9 N/m with the mesh and the thickness.", "The moments are sizes, for each element's outermost atoms, however deep those lie. Each is within a sphere whose radius is about 0.4 of its atom's shortest bond, so a change in that bond at the face changes the value by that alone.", "The cut breaks 20.2 Ba–O (2.66 to 3.33 Å) and 10.1 In–O (2.10 to 2.11 Å) bonds per nm², for the two new faces together.", "The slab's two sides differ, so its energy and stress are their means, and any pair of numbers is in the order of the terminations.", "The slab's atoms weren't shaken in DFT, so any distortion that orders the orbitals at the face may have been missed. In our tests with a U on six faces whose ions have a choice of orbitals, shaking lowered two surface energies, by 12 and 23%.", "The slab is bare and stoichiometric. A learned potential (PET-OMat) chose its cut and starting positions, from which r²SCAN relaxed it, with its middle held. A reconstruction may have been missed.", "The remaining notes are on the crystal's structure and ground state.", "A real form can lie above another if it is made at high pressure or temperature. DFT can also misrank two forms, as r²SCAN puts rutile above anatase, and hcp Co above bcc.", "With spin–orbit coupling a gap in r²SCAN is usually too narrow, so it needn't be nearer the real one than the gap without.", "The magnetic orders were compared without spin–orbit coupling, which is strong on Ir, and can change which is lowest.", "r²SCAN can choose the wrong magnetic order, or give one to a crystal that really has none."], "caution": "Some of these results are doubtful; see the notes after them.", "structure": {"cell": {"a": 10.168, "b": 5.855, "c": 14.577, "beta": 90.35}, "sites": [["Ba", "4i", 0.0037, 0, 0.758], ["Ba", "4i", 0.3327, 0, 0.9085], ["Ba", "4i", 0.3412, 0, 0.5999], ["In", "2a", 0, 0, 0], ["In", "4i", 0.325, 0, 0.3513], ["Ir", "2c", 0, 0, 0.5], ["Ir", "4i", 0.3354, 0, 0.1587], ["O", "4i", 0.1304, 0, 0.3994], ["O", "4i", 0.1779, 0, 0.0791], ["O", "4i", 0.4843, 0, 0.2492], ["O", "8j", 0.0796, 0.2578, 0.9131], ["O", "8j", 0.1021, 0.2384, 0.5626], ["O", "8j", 0.2435, 0.2682, 0.7597]], "relaxed_in": "r²SCAN", "starting_structure": "a measured one from the Crystallography Open Database", "slab": {"atoms": 120, "thickness_A": 29.2, "surface_cell": {"a": 5.86, "b": 10.17, "gamma": 90.0}}}, "values": {"mean_surface_energy_J_per_m2": 1.01, "ionisation_energy_eV": null, "electron_affinity_eV": null, "mean_tensile_surface_stress_averaged_over_directions_N_per_m": 1.1, "outer_atoms_move_out_from_slab_middle_A": [{"O": -0.31, "Ba": -0.2}, {"In": 0.14}], "moment_within_spheres_of_topmost_atoms_μB": [{"Ir": 1.06}, {"Ir": 0.93}], "their_moment_within_spheres_in_the_crystal_μB": [{"Ir": 0.86}, {"Ir": 0.84}]}, "ground_state": {"method": "r²SCAN", "program": "dft", "energy_above_hull_meV_per_atom": 16, "magnetic_order": "ferromagnetic"}, "notes_on_the_results": {"notes": ["Once relaxed, the slab seems to have an electric field inside, which tilts its levels from one face to the other. So its levels are unreliable, and aren't given as values.", "The slab has no gap. That may be because its faces have states of their own or charge passes between them, but also because its d or f electrons have filled other orbitals than in the crystal, so all its values are doubtful.", "The surface stress isn't converged with thickness: a thinner slab gives 1.3 N/m.", "The values leave out spin–orbit coupling, which takes the crystal's gap from 0.12 to 0.00 eV, and can move both band edges. If it inverts the bands, the real face may have states that cross the gap.", "Another cut of this face gives 0.97 J/m².", "Another cut of this face gives 0.96 J/m², as the mean of its two sides.", "The remaining notes are on the crystal's structure and ground state.", "The crystal's relaxation began in space group P-3m1 with 30 atoms in the primitive cell, and didn't keep that symmetry.", "The crystal lies 16 meV per atom above another structure of this formula, one from Alexandria in space group Fm-3m.", "Without a U, the gap in r²SCAN of a compound with moments on an open d shell can be several times too narrow.", "By the formula's charges, its Ir has four 5d electrons, and in an octahedron spin–orbit coupling usually leaves such an ion with no moment (J = 0). So the real crystal may well have no moments on Ir, and no order of them. In our tests K₂OsBr₆ and Ba₂YIrO₆ kept their moments even with the coupling, though both are really non-magnetic (Warzanowski et al., doi:10.1103/PhysRevB.108.125120, 2023; and Hammerath et al., arXiv:1707.06027, 2017)."]}, "run_times": {"this_property": ["The learned potential PET-OMat, first guess at the structure, which DFT may not use (60 atoms): 13 s on 4 vCPUs (AMD EPYC).", "The learned potential PET-OMat, screening and relaxations of candidate slabs, 5 runs: from 7 s (at most 96 atoms) to 20 min (at most 200 atoms, 11 faces) on 16 vCPUs (AMD EPYC), summing to 32 min.", "r²SCAN single point, 20 runs (spin-polarised): from 49 s (60 atoms, 6 k-points, cell with vacuum) to 35 min (180 atoms, 10 k-points, cell with vacuum) on 16 vCPUs (AMD EPYC), summing to 2.6 h.", "r²SCAN single point, 5 runs (spin-polarised, cell with vacuum): from 11 min (120 atoms, 60 k-points) to 55 min (180 atoms, 40 k-points) on 32 vCPUs, summing to 2.2 h.", "r²SCAN relaxation in a fixed cell, 11 runs (spin-polarised, cell with vacuum): from 2.2 min (60 atoms, 12 k-points, 6 steps) to 18 min (120 atoms, 28 k-points, 8 steps) on 16 vCPUs (AMD EPYC), summing to 78 min.", "r²SCAN relaxation in a fixed cell, 2 runs (21 k-points, spin-polarised, cell with vacuum, 6 steps): 9.7 min (120 atoms) and 20 min (180 atoms) on 32 vCPUs (AMD EPYC).", "HSE06 single point with band energies (30 atoms, 24 k-points, bands at 3 k-points, spin-polarised): 94 s on 16 vCPUs (AMD EPYC).", "r²SCAN single point with band energies, 4 runs (spin-polarised): from 15 s (30 atoms, 24 k-points, bands at 1 k-point) to 20 min (240 atoms, 5 k-points, bands at 13 k-points, cell with vacuum) on 16 vCPUs, summing to 28 min.", "HSE06 single point (120 atoms, 8 k-points, spin-polarised, cell with vacuum): 22 min on 32 vCPUs (AMD EPYC).", "HSE06 single point, 3 runs (60 atoms, spin-polarised, cell with vacuum): from 6.4 min (6 k-points) to 33 min (8 k-points) on 16 vCPUs (AMD EPYC), summing to 50 min.", "Together these used 189 vCPU-hours.", "These runs were for 5 cuts of its faces together."]}}